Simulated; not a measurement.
{"formula": "Al4C2SeS", "space_group": "I-4", "property": "phonon spectrum", "method": {"name": "harmonic phonons by finite displacements in r²SCAN", "program": "The DFT code for the forces and phonopy 4.13 for the interpolation, with our own scripts for the force constants and sums", "known_error": "In our tests of r²SCAN on insulators without moments, the highest optical frequency at Γ, without any longitudinal shift, was typically 1.3% from the measured one (91 crystals) and the entropy at 298 K 1.2% (62), with nine in ten within about 6 and 4%, but one soft polar mode was 30% too low."}, "notes": ["The force constants are from frozen waves at 10 distinct wavevectors, on a superlattice that is at least 14 Å across.", "The LO–TO splitting is from Born charges and ε∞ found by perturbation theory with r²SCAN.", "The optical frequencies at Γ are without the shift of the longitudinal modes.", "The sums over the modes are given whether or not the crystal survives to each temperature, and leave out anharmonicity and thermal expansion.", "An instability between the calculated wavevectors could be missed, as could a weak one to a uniform strain.", "The Debye temperature is that of a Debye spectrum with the same mean frequency, and can lie far from the usual one, which rests on the sound waves.", "The dispersion's lines are in the reciprocal axes of the conventional cell, and run from Γ up to the wave that doubles the primitive cell. A point with * is interpolated, which is least sure for the lowest branches, and can make a real mode imaginary. At ζ = 0 the longitudinal modes have their shift for that direction.", "Wavevectors q are in the reciprocal axes of the conventional cell.", "The remaining notes are on the crystal's structure and ground state.", "The gap in r²SCAN is typically 20 to 30% too narrow, by our tests."], "structure": {"cell": {"a": 5.099, "c": 9.741}, "sites": [["Al", "8g", 0.1685, 0.2448, 0.1273], ["C", "2a", 0, 0, 0], ["C", "2c", 0, 0.5, 0.25], ["Se", "2b", 0, 0, 0.5], ["S", "2d", 0, 0.5, 0.75]], "relaxed_in": "r²SCAN", "starting_structure": "a calculated one from the Open Quantum Materials Database"}, "values": {"has_imaginary_modes": false, "highest_frequency_cm-1": 838, "optical_frequencies_at_gamma_cm-1": [174, 174, 203, 267, 267, 279, 308, 308, 324, 324, 334, 357, 371, 396, 506, 642, 642, 713, 715, 715, 760], "highest_longitudinal_frequency_at_gamma_cm-1": 838, "frequencies_at_zone_boundary_cm-1": {"q = (1/2, 0, 1/2)": [120, 148, 157, 161, 199, 215, 256, 269, 278, 282, 295, 314, 323, 333, 339, 349, 428, 464, 664, 679, 713, 728, 743, 772], "q = (1/2, 1/2, 0)": [122, 125, 128, 155, 171, 174, 231, 254, 284, 299, 308, 317, 322, 329, 366, 390, 450, 460, 674, 679, 696, 706, 737, 758], "q = (0, 0, 1)": [129, 129, 151, 168, 168, 216, 240, 240, 282, 285, 289, 289, 329, 329, 357, 368, 457, 478, 661, 661, 697, 697, 782, 799]}, "dispersion_cm-1": {"(ζ, 0, 0)": {"ζ = 0": [0, 0, 0, 174, 175, 203, 267, 268, 279, 308, 315, 324, 334, 357, 362, 371, 396, 506, 642, 659, 713, 715, 760, 787], "ζ = 1/4*": [74, 84, 119, 172, 184, 203, 253, 260, 279, 292, 304, 314, 331, 350, 359, 378, 408, 485, 658, 662, 712, 719, 760, 776], "ζ = 1/2": [122, 142, 150, 169, 204, 217, 243, 257, 269, 288, 300, 316, 333, 334, 345, 356, 425, 454, 665, 684, 708, 737, 743, 765], "ζ = 3/4*": [128, 136, 154, 175, 188, 216, 237, 250, 271, 294, 299, 313, 314, 327, 357, 369, 434, 455, 663, 694, 696, 701, 766, 786], "ζ = 1": [129, 129, 151, 168, 168, 216, 240, 240, 282, 285, 289, 289, 329, 329, 357, 368, 457, 478, 661, 661, 697, 697, 782, 799]}, "(ζ, ζ, 0)": {"ζ = 0": [0, 0, 0, 174, 175, 203, 267, 268, 279, 308, 315, 324, 334, 357, 362, 371, 396, 506, 642, 659, 713, 715, 760, 787], "ζ = 1/8*": [45, 62, 93, 171, 182, 203, 252, 270, 281, 299, 306, 317, 330, 344, 370, 383, 401, 495, 651, 660, 708, 720, 757, 783], "ζ = 1/4": [87, 116, 154, 165, 175, 215, 225, 249, 278, 293, 302, 316, 325, 336, 369, 387, 423, 472, 663, 667, 700, 727, 749, 771], "ζ = 3/8*": [118, 131, 143, 158, 175, 192, 217, 256, 274, 296, 310, 314, 323, 333, 366, 390, 444, 458, 668, 680, 690, 724, 737, 760], "ζ = 1/2": [122, 125, 128, 155, 171, 174, 231, 254, 284, 299, 308, 317, 322, 329, 366, 390, 450, 460, 674, 679, 696, 706, 737, 758]}, "(0, 0, ζ)": {"ζ = 0": [0, 0, 0, 174, 174, 205, 267, 267, 284, 308, 308, 324, 324, 343, 371, 374, 396, 506, 642, 642, 715, 715, 715, 838], "ζ = 1/4*": [47, 47, 62, 173, 173, 203, 266, 266, 274, 301, 301, 327, 327, 340, 362, 386, 407, 496, 644, 644, 713, 713, 724, 835], "ζ = 1/2": [88, 88, 116, 170, 170, 203, 257, 261, 261, 292, 292, 330, 330, 331, 357, 392, 430, 479, 649, 649, 708, 708, 744, 826], "ζ = 3/4*": [119, 119, 145, 167, 167, 212, 248, 248, 254, 289, 289, 315, 329, 329, 355, 379, 449, 475, 657, 657, 701, 701, 767, 812], "ζ = 1": [129, 129, 151, 168, 168, 216, 240, 240, 282, 285, 289, 289, 329, 329, 357, 368, 457, 478, 661, 661, 697, 697, 782, 799]}}, "density_of_states": {"bin_width_cm-1": 50, "percent_of_modes": [0, 2, 9, 11, 8, 13, 16, 8, 5, 3, 0, 0, 0, 9, 11, 5, 0]}, "mean_frequency_cm-1": 382, "mean_frequency_by_element_cm-1": {"Al": 338, "C": 629, "Se": 177, "S": 271}, "debye_temperature_of_the_mean_frequency_K": 734, "widest_gap_cm-1": 136, "branch_groups": [{"branches": 18, "range_cm-1": [0, 506], "kinetic_energy_percent": {"Al": 60, "Se": 17, "S": 17}}, {"branches": 6, "range_cm-1": [642, 838], "kinetic_energy_percent": {"C": 81, "Al": 19}}], "zero_point_energy_meV_per_atom": 71.1, "vibrational_free_energy_meV_per_atom": {"50 K": 71, "100 K": 70, "200 K": 63, "298 K": 48, "600 K": -31, "1000 K": -192}, "vibrational_entropy_J_per_K_mol_atoms": {"50 K": 0.6, "100 K": 3.4, "200 K": 10.9, "298 K": 17.5, "600 K": 32.2, "1000 K": 44.3}, "isochoric_heat_capacity_J_per_K_mol_atoms": {"50 K": 1.8, "100 K": 6.9, "200 K": 14.6, "298 K": 18.6, "600 K": 22.9, "1000 K": 24.2}, "isochoric_specific_heat_at_298_K_J_per_g_K": 0.611, "mean_on_site_force_constant_N_per_m": {"Al": 220, "C": 303, "Se": 172, "S": 150}, "rms_displacement_along_one_axis_at_298_K_Å": {"Al": 0.073, "C": 0.071, "Se": 0.07, "S": 0.072}, "rms_displacement_along_one_axis_at_0_K_Å": {"Al": 0.048, "C": 0.053, "Se": 0.038, "S": 0.047}, "rms_displacement_by_axis_at_298_K_Å": {"Al": {"c": 0.074, "perpendicular to c": 0.073}, "C": {"c": 0.07, "perpendicular to c": 0.071}, "Se": {"c": 0.074, "perpendicular to c": 0.068}, "S": {"c": 0.075, "perpendicular to c": 0.07}}}, "ground_state": {"method": "r²SCAN", "program": "dft", "energy_above_hull_meV_per_atom": 8, "magnetic_order": "none"}, "notes_on_the_results": {"notes": ["The zone's boundary is listed only where a wave doubles the cell. The softest mode there has 67% of its kinetic energy on Se and 29% on Al, and moves the atoms mostly along c. Se moves furthest."]}, "run_times": {"this_property": ["r²SCAN single point, 15 runs (8 atoms, 256 k-points): 19 to 35 s each on 4 vCPUs (AMD EPYC), summing to 8.1 min.", "r²SCAN single point, 117 runs: from 9 s to 28 s (both of those: 16 atoms, 128 k-points) on 16 vCPUs, summing to 38 min.", "r²SCAN DFPT permittivity and Born charges with their ground state (8 atoms, 128 k-points, further k-points of its own for the field's response): 11 s on 16 vCPUs (AMD EPYC).", "phonopy, phonon spectrum and thermal properties from given force constants (8 atoms): 3 s on 4 vCPUs (AMD EPYC).", "phonopy, phonon density of states from given force constants (8 atoms): 2 s on 4 vCPUs (AMD EPYC).", "phonopy, phonon dispersion from given force constants (8 atoms): 2 s on 4 vCPUs (AMD EPYC).", "Together these used 11 vCPU-hours."]}}